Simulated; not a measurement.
{"formula": "Hf3Al3C5", "space_group": "P6_3/mmc", "property": "surface energy and work function", "of": {"face": "(0 0 0 1)", "terminations": ["Al, with C at 0.70 Å beneath it as cut", "AlC, with Al at 2.01 Å beneath it as cut"]}, "method": {"name": "r²SCAN on a slab", "program": "dft", "known_error": "In our r²SCAN tests, work functions were 0.2 eV too low on average and up to 0.7 (37 faces of 16 crystals), and five elements' mean surface energies within 21% of measurement; compounds' are untested."}, "notes": ["The surface stress is rough: in our test on one face of a metal, it went from 0.8 to 1.9 N/m with the mesh and the thickness.", "The cut breaks 10.5 Al–C (2.01 Å) bonds per nm², besides 10.5 Al–C (2.71 Å) contacts, for the two new faces together.", "The slab's two sides differ, so its energy and stress are their means, and any pair of numbers is in the order of the terminations.", "The slab is bare and stoichiometric. A learned potential (PET-OMat) chose its cut and starting positions, from which r²SCAN relaxed it, with its middle held. A reconstruction may have been missed, and no other thickness was tried.", "The values leave out spin–orbit coupling."], "structure": {"cell": {"a": 3.319, "c": 27.392}, "sites": [["Hf", "2a", 0, 0, 0], ["Hf", "4f", "1/3", "2/3", 0.5944], ["Al", "2b", 0, 0, 0.25], ["Al", "4f", "1/3", "2/3", 0.1765], ["C", "2c", "1/3", "2/3", 0.25], ["C", "4e", 0, 0, 0.151], ["C", "4f", "1/3", "2/3", 0.0497]], "relaxed_in": "r²SCAN", "starting_structure": "a calculated one from the Materials Project", "slab": {"atoms": 22, "thickness_A": 27.4, "surface_cell": {"a": 3.32, "b": 3.32, "gamma": 120.0}}}, "values": {"mean_surface_energy_J_per_m2": 1.78, "work_function_eV": [2.92, 4.3], "mean_tensile_surface_stress_averaged_over_directions_N_per_m": 3.0, "outer_atoms_move_out_from_slab_middle_A": [{"Al": -0.05}, {"Al": 0.22, "C": 0.01}]}, "ground_state": {"method": "r²SCAN", "program": "dft", "energy_above_hull_meV_per_atom": 0, "magnetic_order": "none"}, "run_times": {"this_property": ["The learned potential PET-OMat, first guess at the structure, which DFT may not use (22 atoms): 12 s on 4 vCPUs (AMD EPYC).", "The learned potential PET-OMat, screening and relaxations of candidate slabs, 4 runs: from 53 s (at most 112 atoms, 1 face) to 3.9 min (at most 200 atoms, 6 faces) on 16 vCPUs, summing to 8.6 min.", "r²SCAN relaxation in a fixed cell, 3 runs (cell with vacuum): from 22 s (22 atoms, 121 k-points, 5 steps) to 4.8 min (88 atoms, 22 k-points, 7 steps) on 16 vCPUs (AMD EPYC), summing to 8.7 min.", "r²SCAN single point, 6 runs: from 15 s (22 atoms, 867 k-points) to 4.8 min (88 atoms, 34 k-points, cell with vacuum) on 16 vCPUs, summing to 11 min.", "Together these used 7.7 vCPU-hours.", "These runs were for 3 cuts of its faces together."]}}